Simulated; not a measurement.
{"formula": "PtCr2O6", "space_group": "Pnnm", "property": "relaxed structure and formation energy", "method": {"name": "r²SCAN+U (U = 1 eV on Cr)", "program": "our DFT code", "known_error": "On oxides and halides with a U in our tests, it missed measured formation enthalpies by 0.03 eV per atom and volumes by 1% on average. Its competing phases and elements may have used any of our builds. Put on one zero, their energies agreed within 0.13 meV per atom in nine of ten, but about one magnetic run in fifty ended in another state."}, "notes": ["A learned potential took the relaxation's first steps, and DFT finished it. No distortion of lower symmetry was looked for, except any that an order of spins or orbitals brings, so the crystal may be unstable against one.", "The values with spin–orbit coupling rest on a further run, with no atom moved and the spins started along c. All the others leave it out. In our tests on six compounds, our DFT code and VASP differed by 0.01 eV per atom on average in the coupling's effect on the formation energy.", "The hull is built from a list of measured and predicted phases of these elements, in the same method. Most of those were relaxed by a learned potential and then loosely by DFT, which in a few left the potential's cell as it was.", "The energies of the metals with a U, and of O₂, F₂ and Cl₂, each have a shift that is fitted to measured formation enthalpies.", "The states at the Fermi level are averaged over about 0.1 eV.", "A label such as O1 counts that element's sites, in the structure's order.", "The formation energy is relative to fcc Pt, Cr's fitted energy and O₂'s fitted energy.", "Our list of phases has no other structure of this formula, so none was compared.", "r²SCAN+U can choose the wrong magnetic order, or give one to a crystal that really has none."], "caution": "Some of these results are doubtful; see the notes after them.", "values": {"formation_energy_eV_per_atom": -1.572, "energy_above_hull_meV_per_atom": 63, "band_gap_eV": 0.0, "states_at_fermi_level_per_eV_per_atom": 0.15, "unenhanced_sommerfeld_coefficient_mJ_per_K2_per_mol_of_atoms": 0.34, "density_g_per_cm3": 6.98, "volume_Å3_per_atom": 10.44, "magnetic_order": "ferromagnetic", "kind_of_order_is_decided_in_this_method": true, "net_moment_μB_per_formula_unit": 4.0, "formation_energy_with_spin_orbit_eV_per_atom": -1.582, "band_gap_with_spin_orbit_eV": 0.0, "states_at_fermi_level_with_spin_orbit_per_eV_per_atom": 0.16, "dimensions_of_bonding": 3, "is_polar": false, "nearest_neighbours_Å": {"Cr–O": 1.88, "Pt–O": 1.98}, "neighbours": {"Pt": "6 O (4 at 1.98 and 2 at 1.99 Å) [PtO₆ octahedron, angles 81 to 99°]", "Cr": "6 O (2 at 1.88, 2 at 1.94 and 2 at 1.98 Å) [CrO₆ octahedron, angles 77 to 104°]", "O1": "2 Cr at 1.94 Å and 1 Pt at 1.99 Å", "O2": "2 Cr at 1.88 and 1.98 Å and 1 Pt at 1.98 Å"}, "shortest_distances_of_other_pairs_Å": {"Pt–Cr": 2.99, "Cr–Cr": 3.04}, "lowest_mixture_of_other_formulas": [{"formula": "PtCrO4", "space_group": "I4_1md", "share_of_atoms": 0.667, "formation_energy_eV_per_atom": -1.414, "structure_is_from": "OQMD"}, {"formula": "CrO2", "space_group": "P4_2/mnm", "share_of_atoms": 0.333, "formation_energy_eV_per_atom": -2.077, "structure_is_from": "the Materials Project"}], "energy_above_that_mixture_meV_per_atom": 63}, "structure": {"cell": {"a": 4.461, "b": 5.151, "c": 8.176}, "sites": [["Pt", "2a", 0, 0, 0], ["Cr", "4f", 0, 0.5, 0.1859], ["O", "4g", 0.2011, 0.3438, 0], ["O", "8h", 0.2366, 0.8254, 0.1724]], "relaxed_in": "r²SCAN+U (U = 1 eV on Cr)", "before_relaxation": {"source": "a calculated one from the Alexandria database", "space_group": "Pnnm", "cell": {"a": 4.549, "b": 5.246, "c": 8.348}, "sites": [["Pt", "2a", 0, 0, 0], ["Cr", "4f", 0, 0.5, 0.1851], ["O", "4g", 0.2018, 0.3416, 0], ["O", "8h", 0.2343, 0.8263, 0.17]]}}, "notes_on_the_results": {"notes": ["Through its 6 O, Pt shares edges with 4 Cr, and corners with 4 Cr. Through its 6 O, Cr shares edges with 2 Pt and 1 Cr, and corners with 2 Pt and 4 Cr (Cr–O–Cr 135°).", "The gap depends on the magnetic order: on the k-points of the final runs in r²SCAN+U, an order with opposed spins at +18.1 meV per Cr has a gap of about 0.6 eV, where the given order has none.", "Occupations of the d shells' natural orbitals, out of 1 for each spin, with U = 1 eV on Cr: Cr, majority 0.95 × 2, 0.62, 0.40, 0.35 and minority 0.30, 0.27, 0.16, 0.10 × 2.", "The electrons with a U may settle in several states, and this is the lowest that a search found in this cell.", "It has no gap, as the valence and conduction bands overlap, by at least 0.22 eV.", "With spin–orbit coupling it has no gap, as the valence and conduction bands, of both spins together, overlap by at least 0.24 eV. Without it there is none, as they overlap by at least 0.22 eV. The two overlaps come from different k-points, so a change in them needn't all be the coupling's.", "The crystal comes out as a metal with its U, which suits insulators: a U favours moments, and an order of charges or orbitals that would open a gap can be missed."]}, "run_times": {"relaxation_and_ground_state": ["The learned potential PET-OMat, first guess at the structure, which DFT may not use (18 atoms): 9 s on 4 vCPUs (AMD EPYC).", "Our DFT code, r²SCAN+U single point, 15 runs (18 atoms): from 11 s (36 k-points, spin-polarised, light settings) to 30 s (48 k-points, spin-polarised) on 4 vCPUs (AMD EPYC), summing to 4.9 min.", "Our DFT code, r²SCAN+U single point, 25 runs (spin-polarised): from 10 s (18 atoms, 144 k-points, light settings) to 2.5 min (72 atoms, 128 k-points) on 16 vCPUs (AMD EPYC), summing to 13 min.", "Our DFT code, r²SCAN+U search for the lowest filling of the orbitals, 2 runs (18 atoms, 18 k-points, spin-polarised, light settings): 12 to 15 s each on 4 vCPUs (AMD EPYC).", "Our DFT code, r²SCAN+U relaxation, 7 runs (spin-polarised): from 25 s (18 atoms, 108 k-points, 6 steps) to 2.6 min (72 atoms, 60 k-points, 7 steps) on 16 vCPUs (AMD EPYC), summing to 7.1 min.", "Our DFT code, r²SCAN+U single point with band energies, 6 runs (18 atoms, 512 k-points, spin-polarised): from 20 s (bands at 7 k-points) to 46 s (bands at 331 k-points) on 16 vCPUs (AMD EPYC), summing to 3.3 min.", "Our DFT code, r²SCAN+U single point with density of states (18 atoms, 108 k-points, 864-point k-mesh for the density of states, spin-polarised): 22 s on 16 vCPUs (AMD EPYC).", "Our DFT code, r²SCAN+U+SOC single point with density of states (18 atoms, 108 k-points, 864-point k-mesh for the density of states): 57 s on 16 vCPUs (AMD EPYC).", "Our DFT code, r²SCAN+U+SOC single point with band energies (18 atoms, 108 k-points, bands at 18 k-points): 29 s on 16 vCPUs (AMD EPYC).", "Together these used 7.2 vCPU-hours."]}}